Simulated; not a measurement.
{"formula": "FeB4", "space_group": "Pnnm", "property": "vacancy", "of": {"defect": "B vacancy", "site": ["B", "4g", 0.2478, 0.6874, 0], "charge": 0}, "method": {"name": "r²SCAN supercell, relaxed in a fixed cell", "program": "dft", "known_error": "In 25 pure metals the vacancy's energy was 0.3 eV from the measured one on average and up to 1.1 eV off; no alloy or metallic compound was checked, and of magnetic compounds only two oxides, whose O vacancies were 0.3 and 0.9 eV too high."}, "notes": ["It is in a ferromagnetic supercell of 100 atoms that repeats every 9.2 Å.", "An element's sites are numbered in the order in which the structure lists them.", "The remaining notes are on the crystal's structure and ground state.", "The measured crystal that matches it was made under high pressure, and may be only metastable at normal pressure.", "r²SCAN puts the magnetic metals Cr, Fe and Co too low in energy beside many of their compounds, so one that has been made can seem unstable, most of all where that element is among its competing phases."], "caution": "Some of these results are doubtful; see the notes after them.", "structure": {"cell": {"a": 4.516, "b": 5.251, "c": 2.997}, "sites": [["Fe", "2a", 0, 0, 0], ["B", "4g", 0.1618, 0.3731, 0], ["B", "4g", 0.2478, 0.6874, 0]], "relaxed_in": "r²SCAN", "starting_structure": "a measured one from the Crystallography Open Database"}, "values": {"formation_energy_with_its_atom_put_in_its_element_eV": -0.46, "the_same_with_no_atom_moved_eV": 0.02, "element_as": "α-rhombohedral B (space group R-3m)", "change_of_net_moment_muB": null}, "ground_state": {"method": "r²SCAN", "program": "dft", "energy_above_hull_meV_per_atom": 14, "magnetic_order": "ferromagnetic", "kind_of_order_is_decided_in_this_method": false}, "notes_on_the_results": {"notes": ["Of the sites that DFT relaxed, the cheapest is B2. Since its energy is below zero, the perfect crystal would give up some B to the element.", "Relaxing moves the nearest atoms: 4 B by 0.01 Å inwards on average; 1 Fe by 0.02 Å outwards.", "It changes the crystal's net moment by −3.61 μB. The supercell loses most of its net moment, so a lone defect's effect on the moment may be very different.", "A learned potential (PET-OMat) gave DFT its first guesses, and found no other low minimum by pushing the atoms around this vacancy. Also relaxed: B1, 0.81 eV higher (its largest move is B's 0.36 Å).", "The remaining notes are on the crystal's structure and ground state.", "The magnetic order is undecided, since the lowest states are too close to rank with confidence. DFT often gives a metal weak moments that the real one lacks, so this one's may not be real."]}, "run_times": {"this_property": ["The learned potential PET-OMat, relaxations of a supercell with a vacancy (99 atoms, 2 defect positions): 45 s on 16 vCPUs (AMD EPYC).", "r²SCAN relaxation in a fixed cell, 7 runs (24 k-points, spin-polarised): from 2.6 min to 5.5 min (both of those: 99 atoms, 6 steps) on 16 vCPUs, summing to 24 min.", "r²SCAN single point, 4 runs: from 42 s (99 atoms, 24 k-points) to 3.5 min (99 atoms, 192 k-points) on 16 vCPUs (AMD EPYC), summing to 5.7 min.", "r²SCAN single point (10 atoms, 240 k-points, spin-polarised): 19 s on 4 vCPUs (AMD EPYC).", "Together these used 8.0 vCPU-hours.", "Its runs, timed or not, include those on the perfect crystal, but not any shared ones behind its element's energy."]}}